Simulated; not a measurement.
{"formula": "Sc3RuGa3Si2", "space_group": "P-62m", "property": "Bader charges", "method": {"name": "r²SCAN, with Bader's analysis of the density", "program": "our DFT code", "known_error": "In our tests on over 100 crystals, our DFT code's and VASP's mean charges of an element differed by 0.01 e in the median, and by about 0.3 e at most, in perchlorates, where our DFT code's match a calculation with all the electrons."}, "notes": ["A Bader charge is not an oxidation state: in a salt it's usually smaller, and in an alloy it also counts how the atoms share the space.", "Our own script averages the atoms' charges, and gives any maximum of the density on a bond between two like atoms of a non-metal or metalloid to those atoms.", "Electrons between the atoms, as in an electride, count as an atom's unless the density has a maximum there."], "structure": {"cell": {"a": 6.565, "c": 4.072}, "sites": [["Sc", "3f", 0.421, 0, 0], ["Ru", "1a", 0, 0, 0], ["Ga", "3g", 0.7582, 0, 0.5], ["Si", "2d", "1/3", "2/3", 0.5]], "relaxed_in": "r²SCAN", "starting_structure": "a calculated one from the Alexandria database"}, "values": {"mean_charges_e": {"Sc": 1.54, "Ru": -1.36, "Ga": -0.1, "Si": -1.48}, "mean_basin_volumes_Å3": {"Sc": 11.3, "Ru": 21.9, "Ga": 16.3, "Si": 23.7}}, "ground_state": {"method": "r²SCAN", "program": "our DFT code", "energy_above_hull_meV_per_atom": 36, "magnetic_order": "none"}, "run_times": {"this_property": ["Our DFT code, r²SCAN single point with Bader charges (9 atoms, 768 k-points): 60 s on 4 vCPUs (Intel Xeon)."]}}